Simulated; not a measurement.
{"formula": "MnTiNbSe4", "space_group": "P1", "property": "orbital make-up of the electronic states", "method": {"name": "r²SCAN, with Löwdin's projections of the states", "program": "our DFT code", "known_error": "In our tests on 61 crystals, our DFT code and VASP agreed within 0.05 eV on a centre and 1 point on a share nine times in ten, but another choice of orbitals often changes a share by 10 to 60% of itself, and typically moves a centre by 0.1 eV, or by 0.3 for an early metal's d and 0.7 for a metal's p."}, "notes": ["Our DFT code projects the states on free atoms' orbitals, made orthogonal by Löwdin's method, and our own script averages over energy, so counts and shares are approximate.", "A shell's centre is the mean energy of the middle 80% of its filled states, over all its element's atoms, and its marks are the means around their 10% and 90% points. Its count includes its share of the bonds, so a formally empty shell has one too.", "Energies are from the Fermi level, and states are counted down to −12 eV, or −17 for Ti 3d, Nb 4d and Se 4p. A shell may have gaps between its marks, so its centre is a mean and needn't be a level. Weight in a distant band can pull a mark far out, and the centre too.", "Densities of states are of both spins, and are converged to about 5%, except beside narrow peaks and in dips. Those at the Fermi level are averaged over about 0.1 eV, so beside a steep edge they take in its tail.", "The rest of the states lies in shells that aren't named, such as most elements' outer s, or in no orbital, as between the atoms. Most metals' empty p shells aren't projected on, so their neighbours' counts and shares take in part of that weight.", "These states are calculated without spin–orbit coupling, which would split Se 4p.", "The remaining notes are on the crystal's structure and ground state.", "r²SCAN can give a metal moments that are too large, or that the real one lacks, and can choose the wrong order."], "caution": "The crystal's structure or ground state is in some doubt; see the notes after the results.", "structure": {"cell": {"a": 6.391, "b": 7.193, "c": 7.2, "alpha": 75.49, "beta": 89.97, "gamma": 65.06}, "sites": [["Mn", "1a", 0, 0, 0], ["Mn", "1a", 0.0229, 0.9942, 0.507], ["Ti", "1a", 0.7031, 0.504, 0.3731], ["Ti", "1a", 0.716, 0.5073, 0.8805], ["Nb", "1a", 0.3056, 0.4919, 0.6028], ["Nb", "1a", 0.3095, 0.4931, 0.1591], ["Se", "1a", 0.0273, 0.2782, 0.6807], ["Se", "1a", 0.0323, 0.2759, 0.1869], ["Se", "1a", 0.4643, 0.7747, 0.0585], ["Se", "1a", 0.4719, 0.7671, 0.5623], ["Se", "1a", 0.5458, 0.2413, 0.9435], ["Se", "1a", 0.5707, 0.2033, 0.4515], ["Se", "1a", 0.9661, 0.7365, 0.3187], ["Se", "1a", 0.9964, 0.7137, 0.8261]], "relaxed_in": "r²SCAN", "starting_structure": "a calculated one from the Open Quantum Materials Database"}, "values": {"filled_shells": {"Mn 3d": {"electrons_per_atom": 5.4, "centre_eV": -3.61, "lower_mark_eV": -5.0, "upper_mark_eV": -1.7}, "Ti 3d": {"electrons_per_atom": 2.8, "centre_eV": -2.47, "lower_mark_eV": -6.6, "upper_mark_eV": -0.4}, "Nb 4d": {"electrons_per_atom": 4.1, "centre_eV": -2.92, "lower_mark_eV": null, "upper_mark_eV": -0.5}, "Se 4p": {"electrons_per_atom": 4.6, "centre_eV": -3.78, "lower_mark_eV": -5.7, "upper_mark_eV": -1.8}}, "states_at_the_fermi_level_per_eV_per_atom": 0.13, "mean_states_per_eV_per_atom_in_ranges_from_the_fermi_level": {"−1.5 to 0 eV": 0.42, "−0.3 to 0 eV": 0.17, "0 to 0.3 eV": 0.25, "0 to 1.5 eV": 0.59}, "shares_at_the_fermi_level_percent": {"Nb 4d": 38, "Ti 3d": 37, "Se 4p": 15, "Mn 3d": 4, "the rest": 5}, "states_at_the_fermi_level_per_eV_per_atom_of_its_element": {"Mn 3d": 0.041, "Ti 3d": 0.35, "Nb 4d": 0.36, "Se 4p": 0.036}}, "ground_state": {"method": "r²SCAN", "program": "our DFT code", "energy_above_hull_meV_per_atom": 53, "magnetic_order": "antiferromagnetic"}, "repeats": [{"of": "the analysis of the shells", "report": ["Where the record gives no value, any figure that this repeat has for it isn't a value either.", "VASP has no result, since this run didn't finish."]}, {"of": "the analysis of the Fermi level", "report": ["Where the record gives no value, any figure that this repeat has for it isn't a value either.", "VASP has no result, since this run didn't finish."]}], "notes_on_the_results": {"notes": ["Part of Nb 4d lies far down, among the s bands, which pull its lower mark down to −8.0 eV, so that isn't given as a value.", "Within 1.5 eV of the Fermi level the density of states, per eV and atom and averaged over about 0.1 eV, is highest (1.11) at the upper end of that range. Within 1.5 eV of the Fermi level it is lowest (0.13) at −0.05 eV.", "The remaining notes are on the crystal's structure and ground state.", "The crystal's relaxation began in space group Cm with 7 atoms in the primitive cell, and didn't keep that symmetry.", "The ground state's bands, in r²SCAN, touch or overlap only slightly, and that functional can close a real gap."]}, "run_times": {"this_property": ["Our DFT code, r²SCAN single point with density of states (28 atoms, 108 k-points, 600-point k-mesh for the density of states, spin-polarised): 20 min on 16 vCPUs (AMD EPYC)."]}}